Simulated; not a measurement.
{"formula": "LiH", "space_group": "Fm-3m", "property": "point defect", "of": {"defect": "Cd on Li's site"}, "method": {"name": "r²SCAN supercell at one k-point, searched from several starting structures in PBEsol, corrected for its size, and set against HSE06's band edges", "program": "VASP 6.6.1, with our DFT code for the band edges and the permittivity, and pydefect 0.10.1 for the correction"}, "notes": ["Charges from +1 to −1 were calculated, in a supercell of 96 atoms whose images lie 9.8 Å apart. There, at one mean-value k-point, away from Γ, VASP relaxed ten defect structures with PBEsol, and then, with r²SCAN, the best at each charge that the defect held. A relaxation stops, often at its first step in the second functional, once it is predicted to gain under 4 meV more in the first or 8 meV in the second, and that gain is counted. One that runs out of steps may have up to 50 meV left. The size correction (after Kumagai and Oba) uses a static permittivity of 13.4.", "Aligned by the mean electrostatic potential, HSE06's valence-band top lies 0.40 eV below r²SCAN's, and its conduction-band bottom 0.07 eV below r²SCAN's, whose gap is 3.64 eV with the supercell's settings. Unless it is said below, a deep level stays put while those edges move, so its depth changes by that edge's shift.", "The remaining notes are on the crystal's structure and ground state.", "The gap in r²SCAN is typically 20 to 30% too narrow, by our tests."], "caution": "Some of these results are doubtful; see the notes after them.", "structure": {"cell": {"a": 4.005}, "sites": [["Li", "4a", 0, 0, 0], ["H", "4b", 0.5, 0.5, 0.5]], "relaxed_in": "r²SCAN", "starting_structure": "a measured one, of the deuterated compound, from the Crystallography Open Database"}, "values": {"host_band_gap_eV": 3.97, "stable_charges": [1, 0], "further_charges_may_be_stable": true, "transition_levels": [{"charges": "+1/0", "above_valence_band_eV": null, "below_conduction_band_eV": null}], "formation_energy_with_fermi_level_at_valence_band_top_eV": {"+1": -0.32, "0": null, "-1": 7.35}, "formation_energy_with_fermi_level_in_mid_gap_eV": 1.67, "growth_for_these_energies": {"favours_the_defect": "most", "chemical_potentials_from_elements_at_0_K_eV": {"Cd": -0.3, "Li": -0.23}, "in_equilibrium_with": ["H₂ gas at 1000 K and 1 bar", "solid LiCd from the Materials Project"]}, "unpaired_electrons": {"+1": 0, "0": 1}}, "ground_state": {"method": "r²SCAN", "program": "our DFT code", "energy_above_hull_meV_per_atom": 0, "magnetic_order": "none"}, "notes_on_the_results": {"notes": ["It isn't known whether the defect can turn negative.", "At a charge of +1, it has 6 H at 2.01 Å, where Li had 6 H at 2.00 Å. At a charge of 0 the defect has the localised electron. 43% of its orbital is on one Cd, with 6% on one H nearby. The Cd's 6 bonds to H, of 2.01 Å, lengthen by between 0.05 and 0.30 Å.", "At a charge of −1 it or the atoms near it can rearrange, but the best such structure that was found misses being stable by 0.43 eV where it comes nearest: it has 6 H at 2.19 to 2.59 Å, where Li had 6 H at 2.00 Å, and one H atom has moved 0.7 Å away from the defect's site.", "The following capture's numbers are only for information, and aren't settled, since the energy of one of its two charges isn't. At a charge of 0 the defect can capture a hole from the valence-band top, which frees 3.27 eV. The atoms then move, by 0.8 amu^½ Å in mass-weighted distance, and give 1.05 eV to phonons, so the emission peaks at 2.22 eV. Of that relaxation, 0.34 eV is the correction for the cell's size, mostly for the ions' polarisation beyond it. The motion and its forces are only those within the cell. By the forces that set off that motion, the phonons' mean energy is 128 meV, and so the Huang–Rhys factor is 8.2. That makes the band 0.86 eV wide at half its height in the cold, and 0.87 eV at 300 K. The two states' parabolas cross 1.2 eV up, which is the classical barrier to capture without light. Any error in HSE06's gap passes into these energies.", "At a charge of 0 the electron is loosely trapped. In our tests such ones came out up to 1.1 eV deeper than in HSE06, so that charge's energy and levels aren't settled.", "These numbers aren't settled, and are only for information. With the Fermi level at the valence-band top, the formation energy came out at 2.95 eV at a charge of 0. A localised carrier's energy is from an orbital of the distorted cell without it, and moves with its band edge from r²SCAN to HSE06. Counted from the valence-band top, the runs put the level (+1/0) at 3.27 eV.", "H₂ is taken as no richer than at 1000 K and 1 bar, and all else is at 0 K. With the Fermi level less than 0.32 eV above the valence-band top its energy is below zero, so it would form until it had pushed the Fermi level back.", "Only the nearest neighbours are listed, so longer bonds may be left out. HSE06 often makes so wide a gap too narrow, by a few tenths of an eV or, in the widest, by over 2 eV, so levels may lie further from one edge or both than is given, and one just inside the true gap may be missed. The edges' error also passes into the formation energies of charged states, and of those with a shallow or localised carrier.", "The remaining notes are on the crystal's structure and ground state.", "Its volume ends 5% smaller than in the measured structure from which it began, which is beyond the usual error."], "on_the_method": {"known_error": "Twenty donors' levels were 0.15 eV from measured ones on average, but the seven deeper than 0.1 eV were 0.4 off and the worst 1.4; formation energies were 0.5 eV off for Schottky and Frenkel pairs, nearly all in halides, and a like calculation of neutral oxygen vacancies was 0.8 eV off."}}, "run_times": {"this_property": ["Our DFT code, r²SCAN single point (2 atoms, 8×8×8 k-mesh): 3 s on 4 vCPUs (Intel Xeon).", "Our DFT code, HSE06 single point with band energies (2 atoms, 7×7×7 k-mesh, bands at 1 k-point): 3 s on 16 vCPUs (Intel Xeon).", "Our DFT code, r²SCAN single point with band energies (2 atoms, 10×10×10 k-mesh, bands at 4 k-points): 3 s on 4 vCPUs (Intel Xeon).", "Our DFT code, r²SCAN DFPT Γ-point phonons, permittivity and Born charges with their ground state (2 atoms, 8×8×8 k-mesh, 12×12×12 k-mesh for the density and further k-points of its own for the field's response): 8 s on 4 vCPUs (Intel Xeon).", "pydefect, finite-size charge corrections, 12 runs: 2 to 3 s each on 4 vCPUs (Intel Xeon), summing to 25 s.", "Its runs, timed or not, include those on the perfect crystal, and any on an element, but not those behind its hull of competing phases."]}}